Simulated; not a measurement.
{"formula": "TiO2", "space_group": "I4_1/amd", "property": "point defect", "of": {"defect": "interstitial Mn"}, "method": {"name": "DD-RSH-CAM supercell at one k-point, with the atoms relaxed from where r²SCAN left them after a search in PBEsol, and corrected for its size, with r²SCAN's changes of energy in a larger supercell of 144 atoms", "program": "VASP 6.6.1, with our DFT code for the band gap and the permittivities, and pydefect 0.10.1 for the correction", "known_error": "Only four levels of V to Ni in semiconductors were checked, which were 0.5 eV from measured ones on average and up to 1.2; those tests had no larger supercell and no relaxation in the hybrid. This method failed a later check on impurities of many sorts, though it would have passed without the cases in Ge. It missed 6 of 24 measured levels, and we allowed at most a fifth. With each missed one put at a band edge, it was off by 19% of the gap on average, and a guess of mid-gap by 28%. That leaves out 82 more, which it hadn't settled or hadn't been run for. Of the 17 in hosts other than Ge it missed 3, and was off by 14%, against that guess's 25%."}, "notes": ["Charges from +7 to +1 were calculated, in a supercell of 72 atoms whose images lie 9.6 Å apart. There, at one mean-value k-point, away from Γ, VASP relaxed 44 defect structures with PBEsol, and then, with r²SCAN, the best at each charge that the defect held. A relaxation stops, often at its first step in the second functional, once it is predicted to gain under 4 meV more in the first or 8 meV in the second, and that gain is counted. One that runs out of steps may have up to 50 meV left. The size correction (after Kumagai and Oba) uses a static permittivity of 27 to 57 by axis.", "Only its likeliest places were calculated, so a lower one may have been missed.", "The remaining notes are on the crystal's structure and ground state.", "The gap in r²SCAN is typically 20 to 30% too narrow, by our tests."], "caution": "Some of these results are doubtful; see the notes after them.", "values": {"stable_charges": null, "transition_levels": null}, "structure": {"origin_choice": 2, "cell": {"a": 3.778, "c": 9.583}, "sites": [["Ti", "4a", 0, 0.75, 0.125], ["O", "8e", 0, 0.25, 0.0823]], "relaxed_in": "r²SCAN", "starting_structure": "a measured one from the Crystallography Open Database"}, "ground_state": {"method": "r²SCAN", "program": "our DFT code", "energy_above_hull_meV_per_atom": 0, "magnetic_order": "none"}, "notes_on_the_results": {"notes": ["VASP then relaxed the perfect cell and eight of the defect's structures in DD-RSH-CAM, on the same lattice. The perfect cell's atoms moved by up to 0.02 Å, which gained 0.14 eV, and the defect's structures were given the same moves beforehand. The valence-band top is the perfect cell's highest level, moved by r²SCAN's step from its k-point to the true top. The gap of 4.65 eV is DD-RSH-CAM's by our DFT code on r²SCAN's structure, plus the 0.08 eV by which relaxing widened it at the cell's k-point. DD-RSH-CAM's share of exact exchange falls from 100% at short range to 17% at long range, which is the inverse of the crystal's electronic permittivity, and is half way between at 0.3 Å. Where a band edge is made of d levels whose shell isn't full, DD-RSH-CAM's gap can be far too wide: by 1 to 3 eV in the monoxides from MnO to NiO (Liu et al., 2020, J. Phys.: Condens. Matter 32, 015502). In our tests it is 0.7 eV too wide in TiO₂, whose shell is empty, and in LiCoO₂, whose cobalt has no moment, it is 6.5 eV where HSE06 gives 4.2.", "With r²SCAN, VASP also relaxed the states that are stable or nearly so in a larger supercell, of 144 atoms whose images lie 12.2 Å apart, and corrected them likewise. That changed their energies by +0.55 eV at +6, +0.20 eV at +5, +0.15 eV at +4, +0.02 eV at +3 and +0.01 eV at +2. DD-RSH-CAM wasn't run in that cell, and its energies at those charges are given the same changes. A still larger cell might move a level by up to as much again, either way.", "Its levels in DD-RSH-CAM aren't settled, since not every run finished soundly.", "Counting from the valence-band top, the study from r²SCAN's energies, in HSE06's gap of 3.6 eV, has (+6/+5) at 0.42 eV; (+5/+4) at 1.03 eV; (+4/+3) at 1.63 eV; (+3/+2) at 3.42 eV; (+2/+1) not settled; (+1/0) not settled. That puts (+6/+5) 3.22 eV, (+5/+4) 2.60 eV, (+4/+3) 2.01 eV and (+3/+2) 0.22 eV below HSE06's conduction-band bottom. Not all of that study's levels are settled.", "These further numbers aren't settled. By DD-RSH-CAM's own states, at +7, +6, +5, +4, +3, +2 and +1, (+7/+3) lies 1.34 eV above the valence-band top, (+3/+2) lies 0.65 eV below the conduction-band bottom and (+2/+1) lies 0.48 eV below the conduction-band bottom.", "This defect has settled charges or levels only in r²SCAN, so no other functional confirms them.", "Across a series of dopants between the atoms in this crystal, r²SCAN, HSE06 and DD-RSH-CAM mostly agree on the trend of the levels that all three give as values. Among 14 dopants, 55 pairs of those levels have the same charges and lie at least 5% of the gap apart in some functional, and all three put 48 of these pairs in the same order. That leaves out any level that one of them doesn't settle, on which they may agree less. On whether a dopant can turn positive, negative, both or neither anywhere in the gap, they agree for 9 of the 9 whose stable charges all three give."]}, "run_times": {"this_property": ["Our DFT code, r²SCAN DFPT permittivity and Born charges with their ground state (6 atoms, 200 k-points, further k-points of its own for the field's response): 10 s on 4 vCPUs (AMD EPYC).", "Our DFT code, RPA@r²SCAN dielectric matrix at one q-point with its ground state (6 atoms, 9 k-points, 614 empty bands, 150 eV screening cutoff): 5 s on 4 vCPUs (AMD EPYC).", "Our DFT code, DD-RSH-CAM single point (6 atoms, 147 k-points): 11 s on 16 vCPUs (AMD EPYC).", "Our DFT code, DD-RSH-CAM's screened stand-in single point with band energies (6 atoms, 147 k-points, bands at 5 k-points): 33 s on 16 vCPUs (AMD EPYC).", "Our DFT code, r²SCAN single point (6 atoms, 147 k-points): 3 s on 4 vCPUs (AMD EPYC).", "Our DFT code, HSE06 single point with band energies (6 atoms, 147 k-points, bands at 5 k-points): 23 s on 16 vCPUs (AMD EPYC).", "Our DFT code, r²SCAN single point with band energies (6 atoms, 243 k-points, bands at 4 k-points): 7 s on 4 vCPUs (AMD EPYC).", "Our DFT code, r²SCAN DFPT Γ-point phonons, permittivity and Born charges with their ground state (6 atoms, 200 k-points, further k-points of its own for the field's response): 23 s on 4 vCPUs (Intel Xeon).", "pydefect, finite-size charge corrections, 65 runs: 1 to 3 s each on 4 vCPUs (AMD EPYC), summing to 2.4 min.", "Its runs, timed or not, include those on the perfect crystal, and the semilocal search for the defect's structures."]}}